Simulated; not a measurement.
{"formula": "BiTeI", "space_group": "P3m1", "property": "the optical frequencies, with the atoms that move in each", "method": {"name": "lattice dynamics at Γ, starting from the crystal as relaxed in rVV10", "program": "VASP 6.6.1", "run_in": "rVV10", "as_run": ["VASP calculated the vibrations at Γ from displacements in rVV10, for the relaxed crystal."], "in_general": "The harmonic frequencies at the zone centre of the primitive cell are calculated in the ground state's own method and magnetic order, for a metal or an insulator. They leave out the longitudinal shift, anharmonicity and the rest of the zone, so they can't show that a crystal is stable. Against 15 or more crystals' measurements, r²SCAN's and HSE06's highest frequency was typically 2 or 3% off, more if soft. Our DFT code gives the force constants, or VASP the forces on displaced atoms, from which our own scripts take them. The scripts impose the crystal's symmetry and the acoustic sum rule, and find the modes.", "caveats": ["It is sometimes given in P3, a subgroup of this structure's P3m1."]}, "notes": ["VASP calculated the vibrations at Γ from displacements in rVV10, for the relaxed crystal."], "values": {"lowest_optical_vibration_at_Γ_in_cm⁻¹": 58, "highest_vibration_at_Γ_without_the_longitudinal_shift_in_cm⁻¹": 142}, "structure": {"cell": {"a": 4.444, "c": 6.907}, "sites": [["Bi", "1a", 0, 0, 0], ["Te", "1b", "1/3", "2/3", 0.2503], ["I", "1c", "2/3", "1/3", 0.689]], "relaxed_in": "rVV10", "starting_structure": "a calculated one from the Materials Project"}, "notes_on_the_results": {"notes": ["Optical vibrations at Γ in cm⁻¹, each with the element that has the largest share of its kinetic energy: 58 (×2, 66% I), 93 (71% I), 102 (×2, 72% Te), 142 (55% Te). In a polar crystal these are the transverse frequencies.", "Each element's frequency in cm⁻¹, if one of its atoms moved in every primitive cell, all in step, with the other atoms held, as a root mean square over sites and directions: Bi 75, Te 96 and I 64. The root mean square of all the frequencies at Γ, with the three acoustic ones as zero, is 79 cm⁻¹."]}, "run_times": {"this_calculation": ["VASP, rVV10 forces in one displaced cell for Γ phonons, 12 runs (3 atoms): from 44 s (240 k-points) to 2.7 min (847 k-points) on 16 vCPUs, summing to 18 min."]}}